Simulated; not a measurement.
{"title": "Selective deposition: binding and first reactions of HfCp₂Me₂ [bis(cyclopentadienyl)dimethylhafnium] on β-Si₃N₄(0001) with 6.0 OH and 6.0 NH per nm²", "notation": "A star marks what is bound to the surface. Cp is cyclopentadienyl and Me is methyl.", "series": [{"series": "Selective deposition: HfCp₂Me₂ [bis(cyclopentadienyl)dimethylhafnium] on each surface", "what_changes": "the surface"}, {"series": "Selective deposition: each precursor on β-Si₃N₄(0001) with 6.0 OH and 6.0 NH per nm²", "what_changes": "the precursor"}], "method": {"slab": "The slab was cut from the bulk crystal, with five atomic planes. Its lowest layers are held at the bulk's places, and their cut bonds are capped with H. Its top was annealed with the learned potential PET-MAD-S 1.6, and r²SCAN+rVV10 then chose among several forms. For this record DFT relaxed all but the 60 held atoms of the slab's 150 (Si₄₅N₆₀H₃₆O₉), in a periodic cell of 13.16 by 13.16 Å at 120° (1.50 nm²) that is 30 Å high.", "dft": "Plane-wave PAW DFT, with a cutoff of 540 eV (around which the plane waves fade out), the Γ point alone, Gaussian smearing of 0.01 eV and a dipole correction. Each gas is one molecule in a box, at the same cutoff. Structures were converged on r²SCAN+rVV10's own forces, to 0.03 eV/Å unless a doubt says otherwise, by our optimiser, in which a learned potential only chooses the next point. Each energy is then a single point with a search for lower electronic states, magnetic ones included. The values in HSE06-D3(BJ), optB88-vdW, rev-vdW-DF2 and ωB97M-V are such single points on r²SCAN+rVV10's structures, and not those methods' own minima or saddles.", "search_for_poses": "Poses of the whole molecule were proposed by the learned potential PET-MAD-S 1.6.0 and another learned potential, from 240 starts and by brief heating. DFT relaxed 6 of the lowest. The bound state is the lowest that stayed whole, of those and of the reactions' own starts, and a lower one may exist.", "search_for_reactions": "The sorts of reaction were chosen by rule, from the molecule's groups and the face's sites. Each was searched with the potential PET-MAD (PET-MAD-S 1.6, learned from r²SCAN without spin), with D3(BJ) added, from many docked starts at a few sites of each kind and from the lowest poses, by climbing from half-made bonds and by driving them. A second search with a learned potential proposed further paths. DFT followed the likeliest paths of the likeliest sorts, going by their tops and by how firmly their products are held. A product is its own path's, and a lower one may lie at another site. A saddle has a negative curvature in DFT, and was followed down on both sides. No barrier was searched for between the gas, the bound state and a path's own start. A lower path, or another reaction altogether, may exist.", "warnings": "The optimiser's points go through the program's interface for dynamics, which can warn of a trajectory's energy whenever the search jumps to an unrelated structure. A real change of electronic state at a given structure shows against its single point, and is then listed as a doubt.", "states": "All of these are r²SCAN+rVV10's, unless a key names another method. An atom's number is its place in the cell, and a bonded neighbour is any atom within about 1.3 times the sum of the covalent radii, which at a saddle can be a mere contact. Energies count from the surface before the step, with any arriving gas far away. An imaginary wavenumber is from DFT's curvature along a direction that the optimiser's model gave, so its size is a lower limit. A slab's gap and edges are those of the whole thin slab at its k-points, surface states and underside included, so they aren't the material's own. Where a molecule has no bound empty level, its LUMO is a state of its box. The dipole is the whole cell's, and is positive where its positive end is on top. Lists of vibrations hold the other atoms still, and so can give a smaller imaginary one. Positions are those of the molecule and the atoms that hold it, with the vacuum along +z."}, "known_errors": ["This method's transition states missed our check against measurements: r²SCAN+rVV10 put 18 of 19, mostly of small molecules on silicon and metals, lower against the gas than experiments do, and was off by 0.38 eV on average (76% of their mean size, or 3.7 decades in a rate at 250 °C), and rev-vdW-DF2 by 0.30 eV (59%). A second check judged r²SCAN+rVV10's mean errors by pass marks that we fixed beforehand. Its measurements are mostly of small molecules, and its desorptions mostly of weakly bound ones, near 200 K. The 55 free-energy barriers to desorption from metals were 22% off, mostly too high, which passes, but is no better than guessing one value for all (rev-vdW-DF2 was 30% off, mostly too low, and misses). Without Au and Ag r²SCAN+rVV10's error is 32%, which would miss. The 31 on bare oxides and graphite were 18% off, which passes (rev-vdW-DF2 was 29% off, and misses). The 20 prefactors of desorption were 1.5 decades off, mostly too high, which only just passes, but is no better than guessing one value for all. The 16 free-energy barriers to a first reaction on metals were 26% off, mostly too low, which misses (rev-vdW-DF2 was 26% off, mostly too low, and misses). The 14 free-energy barriers to a layer's decomposition on metals were 51% off, mostly too high, which misses, and is no better than guessing one value for all (rev-vdW-DF2 was 50% off, and misses). The worst was four times too high, in a perfect layer that left its fragments no free site, and 3 more layers gave no value. The 10 chances that a precursor reacts at a collision were 4.2 decades off, too high in 8, which misses, and is no better than guessing one value for all (rev-vdW-DF2 was 4.0 decades off, too high in 8, and misses). About half of those references are our estimates from the dose that saturates a face, whereas the calculation is for its best site. The 12 chances that H₂ or CH₄ reacts at a collision with a metal were 1.6 decades off, too high in 12, which passes (rev-vdW-DF2 was 1.0 decades off, too high in 10, and passes). The 43 full layers' densities were 27% off, which misses. On metals the outcome was right for 42 of 43 molecules that react on heating, and 18 of 27 that leave whole, which misses. Another 5 of its slowest cases hadn't ended. No rate was checked for a precursor of Mo, Ru or Hf, on a native oxide, or for any precursor on a layer.", "In r²SCAN+rVV10, 39 bound states moved by 0.02 eV on average (1% of the binding), and by 0.2 eV at most. The tops of 34 fastest reactions moved by 0.11 eV (11% of the barrier): four were lower by 0.1 to 0.5 eV, and three were higher, the worst by 0.8 and 1.2 eV. Once a slower reaction's top fell by 0.5 eV, which made it the fastest. Both searches share their potentials and their rules for sites, so they can miss the same path.", "Outside the rates, energies are electronic ones, extrapolated to no smearing, with no zero-point, thermal or entropy terms and no spin–orbit coupling. They hold for this slab and coverage, and the slab's size wasn't varied for this case.", "The face is one ideal slab, without steps, defects or impurities other than any that its description names, and it carries one such molecule in each cell.", "These are calculated steps on ideal slabs, and no forecast of whether or where a film grows, even where the methods agree. A rule that we built on such steps called 22 of 50 published cases of selective deposition rightly (44%), where always saying “no selectivity” gets 25.", "The hydroxylated Si₃N₄ slab isn't in its lowest form. The values here count from the slab as it was prepared, unless they say otherwise."], "binding": {"value": {"quantity": "adsorption energy, which is negative where it binds. With its sign turned it's the barrier to desorption, if none lies in the way of adsorption", "eV": {"r²SCAN+rVV10": -0.7, "HSE06-D3(BJ)": -0.78, "optB88-vdW": -0.8, "rev-vdW-DF2": -0.58, "ωB97M-V": -0.78}, "agreement": "The slab's 5 methods with dispersion agree on the sign, and span 0.22 eV, or 31% of r²SCAN+rVV10's value."}, "relaxed_poses_above_the_lowest_in_r²SCAN+rVV10_eV": "0.00, 0.00, 0.04, 0.05, 0.10, 0.10. These are the relaxations' own energies, before any search for a lower magnetic state.", "held_by": "no bond or hydrogen bond, going by distances", "shortest_distances_Å": {"its C to the face's H": 2.15}, "states": {"the surface alone": {"bonded_neighbours_Å": {"H136": "O133 0.97"}, "bader_charges_e": {"H136": 0.61}, "gap_eV": {"r²SCAN+rVV10": 4.69, "HSE06-D3(BJ)": 5.07}, "band_edges_from_the_vacuum_eV": {"r²SCAN+rVV10": {"highest_filled": -6.61, "lowest_empty": -1.92}, "HSE06-D3(BJ)": {"highest_filled": -7.25, "lowest_empty": -2.17}}, "dipole_e_Å": -1.2}, "the free molecule": {"bonded_neighbours_Å": {"Hf151": "12 C at 2.24 to 2.53", "C176": "H178 1.10, H179 1.10, H177 1.10, Hf151 2.24", "H178": "C176 1.10"}, "bader_charges_e": {"Hf151": 2.17, "C176": -0.46, "H178": -0.03}, "homo_lumo_gap_eV": {"r²SCAN+rVV10": 4.42, "HSE06-D3(BJ)": 5.3}}, "the bound molecule": {"bonded_neighbours_Å": {"H136": "O133 0.97", "Hf151": "12 C at 2.24 to 2.54", "C176": "H179 1.10, H177 1.10, H178 1.10, Hf151 2.26", "H178": "C176 1.10"}, "bader_charges_e": {"H136": 0.62, "Hf151": 2.18, "C176": -0.48, "H178": -0.02, "sum over the atoms from the gas": 0.06}, "gap_eV": {"r²SCAN+rVV10": 4.09, "HSE06-D3(BJ)": 5.07}, "dipole_e_Å": -0.44}}, "vibrations": {"method": "r²SCAN+rVV10, harmonic, with imaginary wavenumbers written as negative", "moving_atoms": "C12H16Hf", "zero_point_energy_less_the_reactants_eV": 0.04, "wavenumbers_per_cm": [3244, 3238, 3232, 3230, 3228, 3223, 3214, 3211, 3208, 3207, 3097, 3077, 3068, 3066, 2983, 2973, 1472, 1470, 1468, 1466, 1450, 1440, 1434, 1432, 1399, 1394, 1393, 1389, 1288, 1284, 1151, 1151, 1149, 1107, 1092, 1086, 1083, 1083, 1039, 1035, 1034, 1033, 931, 927, 911, 906, 865, 863, 860, 860, 836, 829, 824, 820, 813, 809, 730, 673, 631, 629, 625, 623, 564, 520, 488, 460, 302, 299, 291, 277, 270, 254, 238, 227, 203, 188, 175, 142, 133, 74, 55, 43, 38, 28, 27, 20, 12]}, "positions_Å": "O133 2.13 1.34 14.27; H136 1.80 1.62 15.14; Hf151 -1.17 3.22 17.96; C152 -2.36 0.99 17.94; C153 -1.19 0.81 18.71; C154 -1.30 1.64 19.86; C155 -2.55 2.30 19.80; C156 -3.20 1.90 18.61; H157 -2.56 0.54 16.97; H158 -0.35 0.19 18.45; H159 -0.57 1.72 20.64; H160 -2.93 2.99 20.53; H161 -4.16 2.25 18.27; C162 -0.43 4.76 19.79; C163 0.68 4.63 18.93; C164 0.35 5.23 17.70; C165 -0.97 5.72 17.79; C166 -1.46 5.42 19.08; H167 -0.49 4.40 20.81; H168 1.62 4.14 19.17; H169 0.98 5.28 16.82; H170 -1.51 6.23 17.01; H171 -2.44 5.66 19.46; C172 -2.55 3.71 16.27; H173 -3.00 2.81 15.86; H174 -1.95 4.19 15.48; H175 -3.34 4.42 16.52; C176 0.45 2.32 16.67; H177 1.35 2.04 17.23; H178 0.73 3.09 15.93; H179 0.07 1.43 16.16"}, "reactions": [{"sort": "exchange of its Me with the face's O–H", "equation": "O–H* + HfCp₂Me₂ → O–Hf(C₅H₅)₂Me* + CH₄", "reacting_bonds": {"where_the_path's_search_began": "at an OH bonded to one Si, with that group's own hydrogen", "bonds_to_form": ["H136–C176", "Hf151–O133"], "bonds_to_break": ["O133–H136", "Hf151–C176"]}, "outcome": "One saddle was found on the path.", "values": [{"quantity": "barrier, from the bound molecule to the highest saddle", "eV": {"r²SCAN+rVV10": 0.45, "HSE06-D3(BJ)": 0.46, "optB88-vdW": 0.39, "rev-vdW-DF2": 0.36, "ωB97M-V": 0.62}, "agreement": "The slab's 5 methods with dispersion span 0.26 eV, or 58% of r²SCAN+rVV10's value."}, {"quantity": "energy of the highest saddle, from the reactants apart", "eV": {"r²SCAN+rVV10": -0.25, "HSE06-D3(BJ)": -0.32, "optB88-vdW": -0.41, "rev-vdW-DF2": -0.22, "ωB97M-V": -0.15}, "agreement": "The slab's 5 methods with dispersion agree on the sign, and span 0.26 eV, or 104% of r²SCAN+rVV10's value."}, {"quantity": "reaction energy with all the products on the surface, from the reactants apart", "eV": {"r²SCAN+rVV10": -2.64, "HSE06-D3(BJ)": -2.72, "optB88-vdW": -2.8, "rev-vdW-DF2": -2.44, "ωB97M-V": -2.77}, "agreement": "The slab's 5 methods with dispersion agree on the sign, and span 0.36 eV, or 14% of r²SCAN+rVV10's value."}, {"quantity": "reaction energy with the by-product in the gas, from the reactants apart", "eV": {"r²SCAN+rVV10": -2.44, "HSE06-D3(BJ)": -2.53, "optB88-vdW": -2.56, "rev-vdW-DF2": -2.28, "ωB97M-V": -2.55}, "agreement": "The slab's 5 methods with dispersion agree on the sign, and span 0.28 eV, or 11% of r²SCAN+rVV10's value."}, {"quantity": "desorption energy of the by-product, which includes the surface's relaxation afterwards, with no barrier searched for", "eV": {"r²SCAN+rVV10": 0.2, "HSE06-D3(BJ)": 0.19, "optB88-vdW": 0.25, "rev-vdW-DF2": 0.16, "ωB97M-V": 0.22}, "agreement": "The slab's 5 methods with dispersion agree on the sign, and span 0.09 eV, or 45% of r²SCAN+rVV10's value."}], "states": [{"state": "the path's start", "is": "a minimum", "energy_eV": -0.58, "lengths_Å": {"H136–C176": 1.93, "Hf151–O133": 3.67, "O133–H136": 0.98, "Hf151–C176": 2.27}, "bonded_neighbours_Å": {"O133": "H136 0.98, Si85 1.63", "H136": "O133 0.98", "Hf151": "12 C at 2.26 to 2.53", "C176": "H178 1.09, H179 1.09, H177 1.11, Hf151 2.27"}, "bader_charges_e": {"O133": -1.51, "H136": 0.63, "Hf151": 2.17, "C176": -0.53, "sum over the atoms from the gas": 0.06}, "gap_eV": {"r²SCAN+rVV10": 4.34, "HSE06-D3(BJ)": 4.9}, "dipole_e_Å": -0.75}, {"state": "the saddle", "is": "a saddle", "energy_eV": -0.25, "lengths_Å": {"H136–C176": 1.33, "Hf151–O133": 3.31, "O133–H136": 1.29, "Hf151–C176": 2.38}, "angles_deg": {"O133–H136–C176": 162, "Hf151–C176–H136": 75, "H136–O133–Hf151": 36, "C176–Hf151–O133": 51}, "imaginary_wavenumber_per_cm": 983, "bonded_neighbours_Å": {"O133": "Si85 1.60", "H136": "C176 1.33", "Hf151": "H177 2.18, 12 C at 2.27 to 2.51", "C176": "H179 1.09, H178 1.09, H177 1.11, H136 1.33, Hf151 2.38"}, "bader_charges_e": {"O133": -1.53, "H136": 0.44, "Hf151": 2.17, "C176": -0.49}, "gap_eV": {"r²SCAN+rVV10": 3.51, "HSE06-D3(BJ)": 4.53}, "dipole_e_Å": -0.3, "other_bonds_since_the_reactants": "Hf151–H177 formed"}, {"state": "the path's end", "is": "a minimum", "energy_eV": -2.64, "lengths_Å": {"H136–C176": 1.09, "Hf151–O133": 2.03, "O133–H136": 6.2, "Hf151–C176": 6.62}, "bonded_neighbours_Å": {"O133": "Si85 1.62, Hf151 2.03", "H136": "C176 1.09", "Hf151": "O133 2.03, 11 C at 2.24 to 2.54", "C176": "H136 1.09, H177 1.09, H179 1.09, H178 1.09"}, "bader_charges_e": {"O133": -1.54, "H136": 0.01, "Hf151": 2.27, "C176": 0.03}, "gap_eV": {"r²SCAN+rVV10": 4.24, "HSE06-D3(BJ)": 4.9}, "dipole_e_Å": -0.56}, {"state": "the surface after the step", "is": "a minimum", "lengths_Å": {"Hf151–O133": 2.03}, "bonded_neighbours_Å": {"O133": "Si85 1.62, Hf151 2.03", "Hf151": "O133 2.03, 11 C at 2.24 to 2.54"}, "bader_charges_e": {"O133": -1.54, "Hf151": 2.27}, "gap_eV": {"r²SCAN+rVV10": 4.25, "HSE06-D3(BJ)": 4.89}, "band_edges_from_the_vacuum_eV": {"r²SCAN+rVV10": {"highest_filled": -5.87, "lowest_empty": -1.61}, "HSE06-D3(BJ)": {"highest_filled": -6.31, "lowest_empty": -1.42}}, "dipole_e_Å": -0.59}, {"state": "the leaving gas", "is": "a molecule of CH₄", "lengths_Å": {"H136–C176": 1.09}, "bonded_neighbours_Å": {"H136": "C176 1.09", "C176": "H179 1.09, H136 1.09, H178 1.09, H177 1.09"}, "bader_charges_e": {"H136": -0.01, "C176": 0.02}, "homo_lumo_gap_eV": {"r²SCAN+rVV10": 9.73, "HSE06-D3(BJ)": 10.18}}], "vibrations_at_its_top": {"method": "r²SCAN+rVV10, harmonic, with imaginary wavenumbers written as negative", "moving_atoms": "C12H17HfO", "zero_point_energy_less_the_reactants_eV": -0.04, "wavenumbers_per_cm": [3251, 3246, 3245, 3240, 3234, 3230, 3221, 3219, 3216, 3213, 3124, 3072, 3064, 3062, 2987, 2860, 1513, 1494, 1478, 1472, 1471, 1466, 1464, 1455, 1446, 1399, 1396, 1393, 1391, 1328, 1288, 1286, 1189, 1185, 1152, 1151, 1093, 1089, 1086, 1085, 1043, 1039, 1037, 1034, 933, 931, 926, 917, 867, 864, 862, 861, 860, 844, 838, 836, 830, 825, 817, 755, 690, 628, 627, 622, 619, 596, 573, 467, 464, 402, 326, 313, 309, 305, 299, 291, 266, 263, 234, 229, 175, 165, 157, 138, 101, 73, 65, 61, 46, 29, 26, 17, -962]}, "positions_Å": {"the saddle": "Si85 1.57 2.19 13.06; O133 2.15 1.37 14.31; H136 1.58 0.97 15.40; Hf151 2.54 1.12 17.59; C152 4.18 -0.09 16.13; C153 4.93 0.75 16.98; C154 4.75 0.29 18.31; C155 3.92 -0.85 18.26; C156 3.54 -1.08 16.92; H157 4.09 0.01 15.06; H158 5.54 1.58 16.67; H159 5.20 0.71 19.19; H160 3.60 -1.44 19.11; H161 2.92 -1.87 16.55; C162 3.46 3.28 18.34; C163 3.12 3.43 16.97; C164 1.71 3.37 16.86; C165 1.18 3.16 18.15; C166 2.26 3.11 19.07; H167 4.45 3.30 18.75; H168 3.80 3.61 16.15; H169 1.15 3.47 15.94; H170 0.14 3.03 18.39; H171 2.18 2.95 20.13; C172 1.57 0.30 19.47; H173 0.64 0.82 19.72; H174 2.24 0.40 20.33; H175 1.34 -0.77 19.38; C176 0.73 0.38 16.24; H177 0.62 0.13 17.32; H178 0.65 -0.58 15.74; H179 -0.17 0.97 16.03", "the surface after the step": "Si85 1.53 2.21 13.07; O133 2.03 1.45 14.41; Hf151 2.10 1.29 16.43; C152 4.14 -0.07 15.81; C153 4.55 0.96 16.71; C154 3.98 0.66 17.97; C155 3.19 -0.50 17.84; C156 3.30 -0.95 16.50; H157 4.41 -0.13 14.77; H158 5.22 1.77 16.49; H159 4.13 1.23 18.88; H160 2.61 -0.97 18.62; H161 2.83 -1.83 16.09; C162 2.52 3.38 17.72; C163 1.82 3.78 16.56; C164 0.52 3.23 16.64; C165 0.41 2.52 17.85; C166 1.65 2.60 18.52; H167 3.55 3.64 17.95; H168 2.22 4.36 15.75; H169 -0.27 3.37 15.91; H170 -0.47 1.99 18.20; H171 1.88 2.16 19.47; C172 0.36 -0.12 16.65; H173 -0.56 0.32 16.24; H174 0.14 -0.38 17.69; H175 0.56 -1.06 16.13"}}, {"sort": "exchange of its C₅H₅ with the face's O–H", "equation": "O–H* + HfCp₂Me₂ → O–Hf(C₅H₅)Me₂* + CpH", "reacting_bonds": {"where_the_path's_search_began": "at an OH bonded to one Si, with that group's own hydrogen", "bonds_to_form": ["H144–C153", "Hf151–O141"], "bonds_to_break": ["O141–H144"], "bonds_free_to_break_or_stay": ["Hf151–C152", "Hf151–C153", "Hf151–C154", "Hf151–C155", "Hf151–C156"]}, "outcome": "One saddle was found on the path. DFT relaxed another start at this site to a minimum with the by-product still adsorbed, and that gives the products on the surface. No way to it was joined.", "values": [{"quantity": "barrier, from the bound molecule to the highest saddle", "eV": {"r²SCAN+rVV10": 1.69, "HSE06-D3(BJ)": 1.82, "optB88-vdW": 1.59, "rev-vdW-DF2": 1.65, "ωB97M-V": 1.84}, "agreement": "The slab's 5 methods with dispersion span 0.25 eV, or 15% of r²SCAN+rVV10's value."}, {"quantity": "energy of the highest saddle, from the reactants apart", "eV": {"r²SCAN+rVV10": 0.99, "HSE06-D3(BJ)": 1.04, "optB88-vdW": 0.79, "rev-vdW-DF2": 1.07, "ωB97M-V": 1.07}, "agreement": "The slab's 5 methods with dispersion agree on the sign, and span 0.28 eV, or 28% of r²SCAN+rVV10's value."}, {"quantity": "reaction energy with all the products on the surface, from the reactants apart", "eV": {"r²SCAN+rVV10": -0.78, "HSE06-D3(BJ)": -0.96, "optB88-vdW": -1.13, "rev-vdW-DF2": -0.72, "ωB97M-V": -0.89}, "agreement": "The slab's 5 methods with dispersion agree on the sign, and span 0.41 eV, or 53% of r²SCAN+rVV10's value."}, {"quantity": "reaction energy with the by-product in the gas, from the reactants apart", "eV": {"r²SCAN+rVV10": -0.32, "HSE06-D3(BJ)": -0.49, "optB88-vdW": -0.58, "rev-vdW-DF2": -0.33, "ωB97M-V": -0.38}, "agreement": "The slab's 5 methods with dispersion agree on the sign, and span 0.26 eV, or 81% of r²SCAN+rVV10's value."}, {"quantity": "desorption energy of the by-product, which includes the surface's relaxation afterwards, with no barrier searched for", "eV": {"r²SCAN+rVV10": 0.46, "HSE06-D3(BJ)": 0.47, "optB88-vdW": 0.55, "rev-vdW-DF2": 0.38, "ωB97M-V": 0.51}, "agreement": "The slab's 5 methods with dispersion agree on the sign, and span 0.17 eV, or 37% of r²SCAN+rVV10's value."}], "states": [{"state": "the saddle", "is": "a saddle", "energy_eV": 0.99, "lengths_Å": {"H144–C153": 1.26, "Hf151–O141": 2.61, "O141–H144": 1.47, "Hf151–C152": 2.56, "Hf151–C153": 2.51, "Hf151–C154": 2.65, "Hf151–C155": 2.72, "Hf151–C156": 2.68}, "angles_deg": {"O141–H144–C153": 161, "Hf151–C153–H144": 62, "H144–O141–Hf151": 58, "C152–Hf151–O141": 93, "C153–Hf151–O141": 64, "C154–Hf151–O141": 74, "C155–Hf151–O141": 103, "C156–Hf151–O141": 116}, "imaginary_wavenumber_per_cm": 527, "bonded_neighbours_Å": {"O141": "Si90 1.62, Hf151 2.61", "H144": "C153 1.26, Hf151 2.22", "Hf151": "H144 2.22, 12 C at 2.25 to 2.72, O141 2.61", "C152": "H157 1.08, C156 1.37, C153 1.47, Hf151 2.56", "C153": "H158 1.09, H144 1.26, C152 1.47, C154 1.47, Hf151 2.51", "C154": "H159 1.08, C155 1.37, C153 1.47, Hf151 2.65", "C155": "H160 1.08, C154 1.37, C156 1.44, Hf151 2.72", "C156": "H161 1.08, C152 1.37, C155 1.44, Hf151 2.68"}, "bader_charges_e": {"O141": -1.52, "H144": 0.3, "Hf151": 2.23, "C152": -0.13, "C153": -0.28, "C154": -0.11, "C155": -0.07, "C156": -0.08}, "gap_eV": {"r²SCAN+rVV10": 3.17, "HSE06-D3(BJ)": 4.12}, "dipole_e_Å": -0.25}, {"state": "the surface after the step", "is": "a minimum", "lengths_Å": {"Hf151–O141": 1.97}, "bonded_neighbours_Å": {"O141": "Si90 1.62, Hf151 1.97", "Hf151": "O141 1.97, C176 2.19, C172 2.20, C163 2.50, C162 2.50, C166 2.51, C164 2.51, C165 2.52"}, "bader_charges_e": {"O141": -1.53, "Hf151": 2.33}, "gap_eV": {"r²SCAN+rVV10": 4.51, "HSE06-D3(BJ)": 5.07}, "band_edges_from_the_vacuum_eV": {"r²SCAN+rVV10": {"highest_filled": -6.15, "lowest_empty": -1.64}, "HSE06-D3(BJ)": {"highest_filled": -6.78, "lowest_empty": -1.71}}, "dipole_e_Å": -0.82}, {"state": "the products together on the surface", "bonded_neighbours_Å": {"O141": "Si90 1.62, Hf151 1.96", "H144": "C153 1.10", "Hf151": "O141 1.96, C176 2.20, C172 2.21, C163 2.49, C162 2.50, C164 2.51, C166 2.51, C165 2.52", "C152": "H157 1.08, C156 1.35, C153 1.49", "C153": "H144 1.10, H158 1.10, C152 1.49, C154 1.50", "C154": "H159 1.08, C155 1.35, C153 1.50", "C155": "H160 1.08, C154 1.35, C156 1.46", "C156": "H161 1.08, C152 1.35, C155 1.46"}, "bader_charges_e": {"O141": -1.53, "H144": 0.04, "Hf151": 2.33, "C152": -0.04, "C153": 0.02, "C154": -0.08, "C155": -0.05, "C156": -0.03}, "gap_eV": {"r²SCAN+rVV10": 3.98, "HSE06-D3(BJ)": 4.5}, "dipole_e_Å": -0.69}]}], "other_sorts_that_were_searched": [{"sort": "exchange of its Me with the face's N–H", "equation": "N–H* + HfCp₂Me₂ → N–Hf(C₅H₅)₂Me* + CH₄", "outcome": "The potential ranked it behind those above, so DFT didn't follow it."}, {"sort": "exchange of its C₅H₅ with the face's N–H", "equation": "N–H* + HfCp₂Me₂ → N–Hf(C₅H₅)Me₂* + CpH", "outcome": "The potential ranked it behind those above, so DFT didn't follow it."}], "rates": {"about": "Rates are by transition-state theory, from each named method's energies on r²SCAN+rVV10's structures, with a value for each temperature. The spread is the range of the methods' logarithms. rev-vdW-DF2 and optB88-vdW are close kin, so their agreement shows little. Gases are ideal, with their translation, rigid rotation, symmetry number and spin. Calculated vibrations are r²SCAN+rVV10's harmonic ones, of the whole molecule and of the surface's light atoms that it engages. A small imaginary one counts as real, and any under 50 cm⁻¹ is raised to that. Estimated vibrations come from a rule of ours, which turns a gas's rigid motions into soft vibrations and is fitted to calculated ones, so their prefactors are only typical ones. On 919 calculated states, most of them outside that fit, it misses the free energy's thermal part by 12% on average (about 13-fold in a rate at 280 °C), and by far more with bulky ligands, so it's shifted to match a like calculated state where there is one. Every site is taken to cover 0.2 nm², to match the calculated one, to ignore its neighbours and to trap each molecule that strikes it while it's empty. Desorption follows from that by detailed balance. “At once” marks a constant over kT/h, about 10¹³ s⁻¹, where this theory fails and no spread is given. A reaction's rate is how fast an unreacted site is converted for good, if that were its only reaction. A product can fall back until its by-product leaves, or until a further step uses it up, which is assumed to take a second. Only the time that a site spends unreacted is counted, so a rate can exceed that step's. The rate includes the wait for a molecule, so it can't exceed the collisions, and methods that all reach that limit may still differ on the barrier. Tunnelling, other conformers and a weakly bound molecule's free gliding are left out, so the spread isn't the whole error. These are single steps on an ideal face, and not rates of growth.", "celsius": [150, 250, 350, 450], "gas_pressure_Pa": 10, "log10_collisions_with_a_site_per_second": [4.1, 4.1, 4.1, 4.0], "the_whole_molecule": {"vibrations": "calculated", "entropy_of_adsorption_J_per_mol_K_at_250_C_and_1_bar": -187, "desorption": {"log10_prefactor_per_second_at_250_C": 17.6, "arrhenius_activation_energy_eV_at_250_C": {"r²SCAN+rVV10": 0.58, "optB88-vdW": 0.68, "HSE06-D3(BJ)": 0.65, "ωB97M-V": 0.65}, "log10_rate_constant_per_second": {"r²SCAN+rVV10": [10.7, 12.1, 12.9, "at once"], "rev-vdW-DF2": [12.1, "at once", "at once", "at once"], "optB88-vdW": [9.5, 11.1, 12.1, 12.9], "HSE06-D3(BJ)": [9.8, 11.3, 12.3, 13.0], "ωB97M-V": [9.8, 11.3, 12.3, 13.0], "spread": [2.6, null, null, null]}}, "log10_share_of_sites_taken_if_it_did_not_react": {"r²SCAN+rVV10": [-6.6, -8.0, -8.9, -9.5], "rev-vdW-DF2": [-8.0, -9.1, -9.8, -10.3], "optB88-vdW": [-5.4, -7.0, -8.1, -8.8], "HSE06-D3(BJ)": [-5.7, -7.2, -8.3, -9.0], "ωB97M-V": [-5.7, -7.2, -8.3, -9.0], "spread": [2.6, 2.1, 1.7, 1.5]}}, "reactions": [{"equation": "O–H* + HfCp₂Me₂ → O–Hf(C₅H₅)₂Me* + CH₄", "vibrations": "calculated", "over_its_transition_state_from_the_bound_molecule": {"log10_prefactor_per_second_at_250_C": 12.0, "arrhenius_activation_energy_eV_at_250_C": {"r²SCAN+rVV10": 0.36, "rev-vdW-DF2": 0.27, "optB88-vdW": 0.3, "HSE06-D3(BJ)": 0.37, "ωB97M-V": 0.53}, "log10_rate_constant_per_second": {"r²SCAN+rVV10": [7.7, 8.5, 9.1, 9.5], "rev-vdW-DF2": [8.7, 9.3, 9.8, 10.1], "optB88-vdW": [8.4, 9.1, 9.5, 9.9], "HSE06-D3(BJ)": [7.6, 8.4, 9.0, 9.4], "ωB97M-V": [5.7, 6.9, 7.7, 8.3], "spread": [3.0, 2.4, 2.1, 1.8]}}, "log10_reverse_rate_constant_per_second": {"r²SCAN+rVV10": [-16.0, -10.8, -7.3, -4.8], "rev-vdW-DF2": [-13.9, -9.1, -5.9, -3.6], "optB88-vdW": [-15.9, -10.8, -7.3, -4.8], "HSE06-D3(BJ)": [-16.0, -10.9, -7.4, -4.8], "ωB97M-V": [-18.5, -12.9, -9.1, -6.3], "spread": [4.6, 3.8, 3.2, 2.7]}, "desorption_of_its_by_product": {"log10_prefactor_per_second_at_250_C": 13.2, "arrhenius_activation_energy_eV_at_250_C": {"r²SCAN+rVV10": 0.09, "rev-vdW-DF2": 0.05, "optB88-vdW": 0.14, "HSE06-D3(BJ)": 0.08, "ωB97M-V": 0.11}, "log10_rate_constant_per_second": {"r²SCAN+rVV10": [12.1, 12.4, 12.5, 12.5], "rev-vdW-DF2": [12.6, 12.8, 12.8, 12.8], "optB88-vdW": [11.6, 11.9, 12.1, 12.2], "HSE06-D3(BJ)": [12.2, 12.5, 12.6, 12.6], "ωB97M-V": [11.9, 12.2, 12.4, 12.4], "spread": [1.0, 0.9, 0.7, 0.6]}}, "log10_chance_that_a_colliding_molecule_reacts_before_it_leaves": {"r²SCAN+rVV10": [-3.1, -3.6, -3.9, -4.1], "rev-vdW-DF2": [-3.4, -3.8, -4.1, -4.3], "optB88-vdW": [-1.2, -2.0, -2.6, -3.0], "HSE06-D3(BJ)": [-2.2, -2.9, -3.3, -3.6], "ωB97M-V": [-4.2, -4.5, -4.6, -4.8], "spread": [3.0, 2.5, 2.0, 1.8]}, "log10_rate_per_site_per_second_if_it_were_the_only_reaction": {"r²SCAN+rVV10": [1.1, 0.5, 0.2, -0.1], "rev-vdW-DF2": [0.7, 0.2, -0.1, -0.3], "optB88-vdW": [3.0, 2.1, 1.5, 1.1], "HSE06-D3(BJ)": [1.9, 1.2, 0.7, 0.4], "ωB97M-V": [0.0, -0.4, -0.6, -0.7], "spread": [3.0, 2.5, 2.1, 1.8]}}, {"equation": "O–H* + HfCp₂Me₂ → O–Hf(C₅H₅)Me₂* + CpH", "vibrations": "calculated and estimated", "over_its_transition_state_from_the_bound_molecule": {"log10_prefactor_per_second_at_250_C": 12.0, "log10_rate_constant_per_second": {"r²SCAN+rVV10": [-7.1, -3.5, -1.0, 0.8], "rev-vdW-DF2": [-6.6, -3.0, -0.6, 1.1], "optB88-vdW": [-5.9, -2.5, -0.1, 1.5], "HSE06-D3(BJ)": [-8.6, -4.7, -2.0, -0.1], "ωB97M-V": [-8.9, -4.9, -2.2, -0.2], "spread": [3.0, 2.4, 2.1, 1.7]}}, "log10_rate_per_site_per_second_if_it_were_the_only_reaction": {"r²SCAN+rVV10": [-13.7, -11.4, -9.9, -8.7], "rev-vdW-DF2": [-14.6, -12.1, -10.5, -9.2], "optB88-vdW": [-11.2, -9.4, -8.2, -7.3], "HSE06-D3(BJ)": [-14.3, -11.9, -10.3, -9.1], "ωB97M-V": [-14.6, -12.2, -10.5, -9.2], "spread": [3.4, 2.8, 2.3, 1.9]}}]}, "notes_on_the_results": {"doubts": ["The crystal's own narrow channels run straight through the slab, to its held back. Its lowest empty level lies at its back."]}, "run_times": ["placing of the adsorbate's starts, by geometry alone: 10 s on 4 vCPUs (Intel Xeon).", "relaxations with a learned potential, and not DFT, 2 runs (179 atoms): 1 to 41 s each on one shared H100.", "anneals by molecular dynamics, and relaxations with a learned potential, and not DFT, 3 runs (168 to 179 atoms): 25 to 61 s each on one shared H100.", "search for poses with the learned potential PET-MAD-S 1.6.0 and D3 (179 atoms): 2,251 s on 16 vCPUs (Intel Xeon).", "r²SCAN+rVV10 relaxation, with the learned potential PET-MAD choosing the steps, 14 runs (150 to 179 atoms): 38 to 224 s each on 16 vCPUs (AMD EPYC, Intel Xeon).", "r²SCAN+rVV10 single point, with a search for lower electronic states, 15 runs (150 to 179 atoms): 46 to 478 s each on 16 vCPUs (AMD EPYC, Intel Xeon).", "r²SCAN+rVV10 relaxation of a molecule in the DFT code, with the learned potential PET-MAD choosing the steps (29 atoms): 43 s on 16 vCPUs (AMD EPYC).", "r²SCAN+rVV10 single point of a molecule in the DFT code, with a search for lower electronic states (29 atoms): 41 s on 16 vCPUs (AMD EPYC).", "search for the step's paths with the learned potential PET-MAD and D3(BJ), 4 runs (179 atoms): 4,854 to 14,747 s each on 32 vCPUs (AMD EPYC, Intel Xeon).", "first guesses at the step's saddles with the learned potential PET-MAD and D3(BJ), 4 runs (179 atoms): 532 to 659 s each on 16 vCPUs (Intel Xeon).", "searches for saddles and their ends with a learned potential, and not DFT, 12 runs (179 atoms): 20 to 421 s each on one shared H100.", "turning groups about their bonds, with no energies, 4 runs: 3 to 5 s each on 4 vCPUs (AMD EPYC, Intel Xeon).", "checks of the proposed structures with the learned potential PET-MAD and D3(BJ), 4 runs (179 atoms): 335 to 442 s each on 8 vCPUs (AMD EPYC).", "r²SCAN+rVV10 search for saddles and their ends in the DFT code, with the learned potential PET-MAD choosing the steps, 2 runs (179 atoms): 1,447 to 1,974 s each on 32 vCPUs (AMD EPYC).", "r²SCAN+rVV10 relaxation of a molecule in the DFT code, with the learned potential PET-MAD choosing the steps, 2 runs (5 to 11 atoms): 66 to 131 s each on 8 vCPUs (Intel Xeon).", "r²SCAN+rVV10 single point of a molecule in the DFT code, with a search for lower electronic states, 2 runs (5 to 11 atoms): 31 to 55 s each on 8 vCPUs (AMD EPYC, Intel Xeon).", "rev-vdW-DF2 single point of a molecule in the DFT code, with a search for lower electronic states (29 atoms): 24 s on 16 vCPUs (AMD EPYC).", "optB88-vdW single point of a molecule in the DFT code, with a search for lower electronic states (29 atoms): 30 s on 16 vCPUs (AMD EPYC).", "HSE06-D3(BJ) single point of a molecule in the DFT code, with a search for lower electronic states (29 atoms): 14 s on one H200.", "ωB97M-V single point of a molecule in the DFT code, with a search for lower electronic states (29 atoms): 17 s on one H200.", "rev-vdW-DF2 single point of a molecule in the DFT code, with a search for lower electronic states, 2 runs (5 to 11 atoms): 17 to 36 s each on 8 vCPUs (AMD EPYC, Intel Xeon).", "optB88-vdW single point of a molecule in the DFT code, with a search for lower electronic states, 2 runs (5 to 11 atoms): 18 to 38 s each on 8 vCPUs (AMD EPYC, Intel Xeon).", "HSE06-D3(BJ) single point of a molecule in the DFT code, with a search for lower electronic states, 2 runs (5 to 11 atoms): 9 to 20 s each on 8 vCPUs (AMD EPYC).", "ωB97M-V single point of a molecule in the DFT code, with a search for lower electronic states, 2 runs (5 to 11 atoms): 26 to 52 s each on 8 vCPUs (AMD EPYC).", "rev-vdW-DF2 single point, with a search for lower electronic states, 3 runs (150 to 179 atoms): 41 to 178 s each on 16 vCPUs (AMD EPYC).", "optB88-vdW single point, with a search for lower electronic states, 3 runs (150 to 179 atoms): 40 to 88 s each on 16 vCPUs (AMD EPYC).", "HSE06-D3(BJ) single point, with a search for lower electronic states (150 atoms): 17 s on one H200.", "ωB97M-V single point, with a search for lower electronic states (150 atoms): 26 s on one H200.", "rev-vdW-DF2 single points on 4 structures in the DFT code, with a search for lower electronic states, 2 runs (179 atoms): 305 to 410 s each on 16 vCPUs (AMD EPYC).", "optB88-vdW single points on 4 structures in the DFT code, with a search for lower electronic states, 2 runs (179 atoms): 779 to 890 s each on 16 vCPUs (Intel Xeon).", "HSE06-D3(BJ) single points on 4 structures in the DFT code, with a search for lower electronic states, 2 runs (179 atoms): 916 to 3,151 s each on 16 vCPUs (AMD EPYC, Intel Xeon).", "a run of the DFT code that needed more memory, 3 runs (168 to 179 atoms): 1,088 to 4,597 s each on 16 vCPUs (AMD EPYC, Intel Xeon).", "ωB97M-V single points on 4 structures in the DFT code, with a search for lower electronic states, 2 runs (179 atoms): 2,575 to 5,385 s each on 32 vCPUs (AMD EPYC, Intel Xeon).", "r²SCAN+rVV10 force constants by finite differences in the DFT code, 23 runs (29 to 179 atoms): 175 to 2,126 s each on 16 vCPUs (AMD EPYC, Intel Xeon).", "HSE06-D3(BJ) single point, with a search for lower electronic states, 2 runs (179 atoms): 387 to 912 s each on 16 vCPUs (Intel Xeon).", "ωB97M-V single point, with a search for lower electronic states (179 atoms): 2,790 s on 16 vCPUs (Intel Xeon).", "r²SCAN+rVV10 force constants by finite differences in the DFT code (5 atoms): 108 s on 8 vCPUs (AMD EPYC).", "ωB97M-V single point, with a search for lower electronic states (179 atoms): 1,022 s on 32 vCPUs (AMD EPYC)."]}